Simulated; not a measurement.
{"formula": "Ti2AsTe6", "space_group": "C2/m", "property": "orbital make-up of the electronic states", "method": {"name": "r²SCAN+rVV10, with Löwdin's projections of the states", "program": "our DFT code", "known_error": "In our tests on 61 crystals, our DFT code and VASP agreed within 0.05 eV on a centre and 1 point on a share nine times in ten, but another choice of orbitals often changes a share by 10 to 60% of itself, and typically moves a centre by 0.1 eV, or by 0.3 for an early metal's d and 0.7 for a metal's p."}, "notes": ["Our DFT code projects the states on free atoms' orbitals, made orthogonal by Löwdin's method, and our own script averages over energy, so counts and shares are approximate.", "A shell's centre is the mean energy of the middle 80% of its filled states, over all its element's atoms, and its marks are the means around their 10% and 90% points. Its count includes its share of the bonds, so a formally empty shell has one too.", "Energies are from the Fermi level, and states are counted down to −17 eV. A shell may have gaps between its marks, so its centre is a mean and needn't be a level. Weight in a distant band can pull a mark far out, and the centre too.", "Densities of states are of both spins, and are converged to about 5%, except beside narrow peaks and in dips. Those at the Fermi level are averaged over about 0.1 eV, so beside a steep edge they take in its tail.", "The rest of the states lies in shells that aren't named, such as most elements' outer s, or in no orbital, as between the atoms. Most metals' empty p shells aren't projected on, so their neighbours' counts and shares take in part of that weight.", "These states are calculated without spin–orbit coupling, which would split Te 5p."], "structure": {"cell": {"a": 17.802, "b": 3.765, "c": 7.989, "beta": 105.05}, "sites": [["Ti", "4i", 0.329, 0, 0.6505], ["As", "2a", 0, 0, 0], ["Te", "4i", 0.1657, 0, 0.094], ["Te", "4i", 0.1695, 0, 0.6029], ["Te", "4i", 0.4894, 0, 0.7283]], "relaxed_in": "r²SCAN+rVV10", "starting_structure": "a calculated one from the Alexandria database"}, "values": {"filled_shells": {"Ti 3d": {"electrons_per_atom": 2.8, "centre_eV": -2.11, "lower_mark_eV": -5.6, "upper_mark_eV": -0.6}, "As 4s": {"electrons_per_atom": 1.9, "centre_eV": -10.81, "lower_mark_eV": -13.6, "upper_mark_eV": -3.9}, "As 4p": {"electrons_per_atom": 3.0, "centre_eV": -4.32, "lower_mark_eV": -10.1, "upper_mark_eV": -1.8}, "Te 5s": {"electrons_per_atom": 1.9, "centre_eV": -10.88, "lower_mark_eV": -12.1, "upper_mark_eV": -7.4}, "Te 5p": {"electrons_per_atom": 4.3, "centre_eV": -2.47, "lower_mark_eV": -4.6, "upper_mark_eV": -0.7}}, "states_at_the_fermi_level_per_eV_per_atom": 0.35, "mean_states_per_eV_per_atom_in_ranges_from_the_fermi_level": {"−1.5 to 0 eV": 0.68, "−0.3 to 0 eV": 0.45, "0 to 0.3 eV": 0.3, "0 to 1.5 eV": 0.62}, "shares_at_the_fermi_level_percent": {"Te 5p": 70, "Ti 3d": 21, "As 4p": 3, "As 4s": 3, "Te 5s": 1, "the rest": 2}, "states_at_the_fermi_level_per_eV_per_atom_of_its_element": {"Ti 3d": 0.33, "As 4s": 0.082, "As 4p": 0.11, "Te 5s": 0.005, "Te 5p": 0.36}}, "ground_state": {"method": "r²SCAN+rVV10", "program": "our DFT code", "energy_above_hull_meV_per_atom": 47, "magnetic_order": "none"}, "notes_on_the_results": {"notes": ["Within 1.5 eV of the Fermi level the density of states, per eV and atom and averaged over about 0.1 eV, is highest (1.33) at the upper end of that range. Within 1.5 eV of the Fermi level it is lowest (0.28) at +0.25 eV."]}, "run_times": {"this_property": ["Our DFT code, r²SCAN+rVV10 single point with density of states (9 atoms, 500 k-points, 2,916-point k-mesh for the density of states): 86 s on 16 vCPUs (AMD EPYC)."]}}